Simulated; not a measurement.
{"formula": "Rb3KRh2O6", "space_group": "C2/m", "property": "band gap", "method": {"name": "HSE06, without phonons or spin–orbit coupling", "program": "dft", "known_error": "In our one test on a magnet of a 4d or 5d metal HSE06's gap was about 2 eV wider than the measured one, and in 44 magnetic insulators of 3d metals it missed by 0.7 eV on average."}, "notes": ["An atomic sphere holds only a third to three quarters of a 4d or 5d ion's spin.", "Coordinates of k are in the reciprocal axes of the conventional cell.", "The remaining notes are on the crystal's structure and ground state.", "r²SCAN can choose the wrong magnetic order, or give one to a crystal that really has none."], "caution": "The crystal's structure or ground state is in some doubt; see the notes after the results.", "structure": {"cell": {"a": 11.031, "b": 6.581, "c": 7.401, "beta": 101.81}, "sites": [["Rb", "2a", 0, 0, 0], ["Rb", "4i", 0.3229, 0, 0.7352], ["K", "2c", 0, 0, 0.5], ["Rh", "4i", 0.3355, 0, 0.2584], ["O", "4i", 0.1937, 0, 0.3471], ["O", "8j", 0.1047, 0.2591, 0.7783]], "relaxed_in": "r²SCAN", "starting_structure": "a calculated one from the Alexandria database"}, "values": {"band_gap_eV": 2.1, "gap_type": "indirect", "valence_top_at": "zone-boundary point k = (1, 0, 0)", "conduction_bottom_at": "zone-boundary point k = (0.5, 0.5, −0.5)", "least_direct_gap_eV": 2.14, "least_direct_gap_at": "zone-boundary point k = (0.5, 0.5, −0.5)", "sizes_of_the_largest_moments_within_atomic_spheres_μB": {"Rh": 0.44, "O": 0.19}}, "ground_state": {"method": "r²SCAN", "program": "dft", "energy_above_hull_meV_per_atom": 88, "band_gap_eV": 0.66, "magnetic_order": "antiferromagnetic", "kind_of_order_is_decided_in_this_method": false}, "notes_on_the_results": {"notes": ["The remaining notes are on the crystal's structure and ground state.", "The crystal's relaxation moved far from the starting structure.", "The crystal's relaxation began in space group P-3m1 with 12 atoms in the primitive cell, and didn't keep that symmetry.", "The magnetic order is undecided, since the lowest states are too close to rank with confidence.", "The gap depends on the order: in r²SCAN and on the same k-points, another state, with a net moment of 2.0 μB per formula unit, has a gap that is 0.10 eV narrower.", "The ground state leaves out spin–orbit coupling, which is strong on Rh, and can change or remove the moments, and with them the order and any gap."]}, "run_times": {"this_property": ["HSE06 single point with band energies (12 atoms, 30 k-points, bands at 5 k-points, spin-polarised): 29 s on 16 vCPUs (AMD EPYC)."]}}